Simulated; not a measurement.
{"formula": "GaVSe3", "space_group": "P2_1/m", "property": "magnetocrystalline anisotropy and orbital moments", "method": {"name": "r²SCAN with spin–orbit coupling, in the projected form, by second variation", "program": "dft", "known_error": "Our tests hardly cover such a crystal, and so don't give its error. r²SCAN has no unique form for spins that can tilt. On 60 random magnets with small cells, in the DFT code but with older PAW data and coarser k-meshes, the spin–orbit part in its multicollinear form, which we trust less, differed from the projected form's by a median of 21%, and had the other sign for 6. In the projected form, second variation came within 10% of self-consistent runs for 56 of the 58 of those that had both."}, "notes": ["The anisotropy is for 0 K, and includes the dipolar energy. We haven't tested the orbital moments against measurements.", "An element's sites are numbered as they come in the structure.", "The remaining notes are on the crystal's structure and ground state.", "Without a U, the gap in r²SCAN+rVV10 of a compound with moments on an open d shell can be several times too narrow.", "r²SCAN+rVV10 can choose the wrong magnetic order, or give one to a crystal that really has none."], "caution": "Some of these results are doubtful; see the notes after them.", "structure": {"cell": {"a": 6.265, "b": 3.747, "c": 9.885, "beta": 96.38}, "sites": [["Ga", "2e", 0.0127, 0.25, 0.2729], ["V", "2e", 0.4714, 0.25, 0.863], ["Se", "2e", 0.1694, 0.25, 0.6437], ["Se", "2e", 0.3857, 0.25, 0.2811], ["Se", "2e", 0.7633, 0.25, 0.0454]], "relaxed_in": "r²SCAN+rVV10", "starting_structure": "a calculated one from the Alexandria database"}, "values": {"anisotropy_constant_MJ_per_m3": 0.021, "anisotropy_energy_meV_per_magnetic_atom": 0.015, "easy_axis": "b", "hard_axis": "[401]", "direction_is_clear_of_the_known_error": false, "orbital_moments_μB": {"spins along b": {"V": -0.017, "Se2": 0.002, "Se3": 0.006}, "spins along [−0.47 0 1]": {"V": -0.015, "Se2": 0.003, "Se3": 0.004}}}, "ground_state": {"method": "r²SCAN+rVV10", "program": "dft", "energy_above_hull_meV_per_atom": 74, "magnetic_order": "antiferromagnetic"}, "notes_on_the_results": {"notes": ["In the calculated order, spins are parallel out to 6.23 Å, and opposed in all of the V–V pairs at 6.27 Å and in all at 7.02 Å. The real crystal's pattern can be another.", "These values may be far off, even in sign, since it is an insulator whose V has 1 of one spin's d orbitals, and none of the other's, over 80% full.", "Spin–orbit coupling is added to the collinear state by second variation. In r²SCAN the spin moments within atomic spheres are V ±1.85, Se1 ±0.03, Se2 ±0.05, Se3 ±0.11 μB. Without spin–orbit coupling, and on a rough k-mesh, the gap is about 0.6 eV.", "The easiest direction comes out as b. Spins along [−0.47 0 1] cost 0.0153 meV per magnetic atom more, and along [401], the hardest, 0.3048. The barrier between the first two is K = 0.021 MJ/m³, to within about 0.004 from the k-points and their smearing. K is less than semilocal functionals usually miss by in an insulator, so which direction is easier isn't settled.", "In meV per magnetic atom, the energy along [−0.47 0 1] less that along b is made of +0.0048 from spin–orbit coupling in second variation and +0.0105 from the dipolar fields between the atoms (without a sample's shape). Half the change in each element's spin–orbit energy is Ga −0.0042, V −0.0052, Se +0.0130. That splits what two elements cause together equally between them, and would add up to the first part if second order were exact.", "Orbital moments are means over a site's atoms, projected on orthogonalised (Löwdin) atomic orbitals, in second variation, and positive where parallel to the atom's spin.", "The dipolar part is summed over the spin density of the run without spin–orbit coupling. It leaves out each atom's field on itself, taking an atom to be all the points that lie nearest to it. With touching spheres as the atoms, it would be +0.0103 meV per magnetic atom, in place of +0.0105.", "In its projected form, r²SCAN sees the spin density only along the direction that is being tested, so a tilt of the spins away from that direction has no exchange field.", "The finest k-mesh has 288 points, with a smearing of 0.05 eV. The directions are compared by their free energies at that smearing. The PAW data and the cutoff, of 495 eV, are the defaults of the DFT code.", "The remaining notes are on the crystal's structure and ground state.", "Another structure of this formula, one built by analogy with a form of GaCrSe₃, in space group Pnma, lies 42 meV per atom below the crystal."]}, "run_times": {"this_property": ["r²SCAN single point (20 atoms, 36 k-points, spin-polarised): 56 s on 8 vCPUs (Intel Xeon).", "NumPy and SciPy, dipolar sum over the spin density: 20 s on 8 vCPUs (Intel Xeon).", "r²SCAN single point with force-theorem magnetic anisotropy, continued from the converged state (20 atoms, 36 k-points, 288-point k-mesh for the non-self-consistent bands, spin-polarised): 9.7 min on 8 vCPUs (Intel Xeon).", "Together these used 88 vCPU-minutes."]}}